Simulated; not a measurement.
{"formula": "SrPtO3", "space_group": "P6_3mc", "property": "lattice thermal conductivity", "of": {"temperature_K": 300}, "method": {"name": "harmonic phonons by finite displacements in r²SCAN", "program": "Our DFT code for the forces and phonopy 4.13 for the interpolation, with our own scripts for the force constants and sums", "known_error": "In our tests of r²SCAN, 11 of 136 crystals with a measured structure had an imaginary mode, and in 7 crystals whose lowest mode was at 20i to 73i cm⁻¹, VASP's lay within 9 cm⁻¹ of it."}, "notes": ["The values leave out spin–orbit coupling.", "The remaining notes are on the crystal's structure and ground state.", "In our tests on compounds of Rh, Ir, Pd, Pt or Au with oxygen or a halogen, the gap in r²SCAN was typically 30 to 50% narrower than HSE06's, which may itself be too wide.", "With spin–orbit coupling a gap in r²SCAN is usually too narrow, so it needn't be nearer the real one than the gap without."], "caution": "Some of these results are doubtful; see the notes after them.", "values": {"conductivity_W_per_m_K": null}, "structure": {"cell": {"a": 5.498, "c": 5.543}, "sites": [["Sr", "2b", "1/3", "2/3", 0], ["Pt", "2a", 0, 0, 0.0983], ["O", "6c", 0.1552, 0.8448, 0.346]], "relaxed_in": "r²SCAN", "starting_structure": "a calculated one from the Alexandria database"}, "ground_state": {"method": "r²SCAN", "program": "our DFT code", "energy_above_hull_meV_per_atom": 67, "magnetic_order": "none"}, "notes_on_the_results": {"notes": ["No conductivity was calculated, since the Boltzmann equation needs every phonon to be real.", "There are imaginary modes at 2 of the 4 wavevectors that were calculated. The lowest calculated mode is 134i cm⁻¹ at Γ. It has 100% of its kinetic energy on O, and moves the atoms mostly perpendicular to c. O moves furthest. So the crystal would distort at 0 K, unless zero-point motion prevents it. Heat can make such a structure stable, which harmonic phonons can't show.", "The remaining notes are on the crystal's structure and ground state.", "The crystal lies 67 meV per atom above another structure of this formula, one built by analogy with a form of CaPtO₃, in space group Cmcm."]}, "run_times": {"this_property": ["Our DFT code, r²SCAN single point, 9 runs (10 atoms, 6×6×6 k-mesh): 25 to 54 s each on 4 vCPUs (Intel Xeon), summing to 7.4 min.", "Our DFT code, r²SCAN single point, 22 runs (20 atoms, 108 k-points): 15 to 41 s each on 16 vCPUs (Intel Xeon), summing to 9.6 min.", "Our DFT code, r²SCAN DFPT permittivity and Born charges with their ground state (10 atoms, 5×5×5 k-mesh, further k-points of its own for the field's response): 11 s on 16 vCPUs (Intel Xeon).", "phonopy, phonon spectrum and thermal properties from given force constants (10 atoms): 2 s on 4 vCPUs (Intel Xeon).", "phonopy, phonon density of states from given force constants (10 atoms): 2 s on 4 vCPUs (Intel Xeon).", "Together these used 3.1 vCPU-hours."]}}